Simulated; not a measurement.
{"formula": "TiNi2Ir", "space_group": "P4/mmm", "property": "magnetic moments under pressure", "method": {"name": "r²SCAN, from cells of slightly less and more volume with the shape and atoms relaxed, at 0 K", "program": "dft", "known_error": "In our tests of r²SCAN on three strongly magnetic metals, the net moment's fall with pressure was within 12% of the measured one in two of them, but three times too small in YFe₂, and in 29 crystals whose d ln m/d ln V was 1 or more, another meta-GGA found no magnetic order in half, and typically differed by a factor of two in the rest."}, "notes": ["The values leave out spin–orbit coupling."], "caution": "The crystal's structure or ground state is in some doubt; see the notes after the results.", "structure": {"cell": {"a": 3.64, "c": 3.766}, "sites": [["Ti", "1a", 0, 0, 0], ["Ni", "2e", 0, 0.5, 0.5], ["Ir", "1c", 0.5, 0.5, 0]], "relaxed_in": "r²SCAN", "starting_structure": "a calculated one from the Alexandria database"}, "values": {"log_moment_slope_with_log_volume": 3.35, "hydrostatic_bulk_modulus_GPa": 239}, "ground_state": {"method": "r²SCAN", "program": "dft", "energy_above_hull_meV_per_atom": 0, "magnetic_order": "ferromagnetic"}, "notes_on_the_results": {"notes": ["With 2% less and more volume (steps of 0.02 in ln V), and the shape and atoms relaxed, in the same magnetic order, the pressure changes by +5.00 and −4.55 GPa, which is a bulk modulus of 239 GPa. Each 1% of volume changes a by 0.30% and c by 0.41%.", "The integral of the spin density's size, which is 0.29 μB per atom, changes by −6.67% when squeezed and by +6.73% when stretched, so d ln m/d ln V is 3.35. The net moment changes by −0.029 and +0.028 μB per formula unit.", "The remaining notes are on the crystal's structure and ground state.", "DFT often gives a metal weak moments that the real one lacks, so this one's may not be real."]}, "run_times": {"this_property": ["r²SCAN relaxation in a fixed cell, 7 runs (4 atoms, 4,056 k-points, spin-polarised, 1 step): 10 to 13 s each on 16 vCPUs (AMD EPYC), summing to 85 s."]}}